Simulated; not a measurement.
{"formula": "CuInI4", "space_group": "I-4", "property": "relaxed structure and formation energy", "method": {"name": "r²SCAN+rVV10", "program": "our DFT code"}, "notes": ["A learned potential took the relaxation's first steps, and DFT finished it. No distortion of lower symmetry was looked for, except any that an order of spins or orbitals brings, so the crystal may be unstable against one.", "The values with spin–orbit coupling rest on a further run, with no atom moved. All the others leave it out. In our tests on six compounds, our DFT code and VASP differed by 0.01 eV per atom on average in the coupling's effect on the formation energy.", "The hull is built from a list of measured and predicted phases of these elements, in the same method. Most of those were relaxed by a learned potential and then loosely by DFT, which in a few left the potential's cell as it was.", "In our tests the cohesive energies of 22 transition metals missed by 0.4 eV per atom on average, and a compound carries its elements' errors in proportion.", "The formation energy is relative to fcc Cu, fcc In and solid I₂.", "Our list of phases has no other structure of this formula, so none was compared.", "r²SCAN binds monovalent Cu in halides too weakly against divalent Cu and the metal, by 0.3 to 0.5 eV for each Cu atom in our tests against measurement. So it makes the real CuCl, CuBr and CuI unstable, and halides with less Cu too stable.", "r²SCAN+rVV10 puts Cu's and Ag's filled d levels too high, so such a compound's gap is typically 1 to 2 eV too narrow, and can close.", "With spin–orbit coupling a gap in r²SCAN+rVV10 is usually too narrow, so it needn't be nearer the real one than the gap without."], "structure": {"cell": {"a": 6.117, "c": 11.95}, "sites": [["Cu", "2a", 0, 0, 0], ["In", "2c", 0, 0.5, 0.25], ["I", "8g", 0.2624, 0.2398, 0.1187]], "relaxed_in": "r²SCAN+rVV10", "before_relaxation": {"source": "a calculated one, made by putting other elements into a structure from the Materials Project or the Crystallography Open Database and relaxing it with the learned potential PET-OMat", "space_group": "I-4", "cell": {"a": 6.63, "c": 11.846}, "sites": [["Cu", "2a", 0, 0, 0], ["In", "2c", 0, 0.5, 0.25], ["I", "8g", 0.2325, 0.2415, 0.1176]]}}, "values": {"formation_energy_eV_per_atom": -0.475, "energy_above_hull_meV_per_atom": 0, "cohesive_energy_eV_per_atom": 2.57, "band_gap_eV": 1.58, "gap_is_direct": true, "least_direct_gap_eV": 1.58, "density_g_per_cm3": 5.09, "volume_Å3_per_atom": 37.27, "magnetic_order": "none", "formation_energy_with_spin_orbit_eV_per_atom": -0.464, "band_gap_with_spin_orbit_eV": 1.42, "least_direct_gap_with_spin_orbit_eV": 1.42, "dimensions_of_bonding": 3, "is_polar": false, "nearest_neighbours_Å": {"Cu–I": 2.6, "In–I": 2.75}, "neighbours": {"Cu": "4 I at 2.60 Å [CuI₄ tetrahedron, angles 107 to 114°]", "In": "4 I at 2.75 Å [InI₄ tetrahedron]", "I": "1 Cu at 2.60 Å and 1 In at 2.75 Å (Cu–I–In 106°)"}, "lowest_mixture_of_other_formulas": [{"formula": "InI3", "space_group": "C2/m", "share_of_atoms": 0.667, "formation_energy_eV_per_atom": -0.614, "structure_is_by_analogy": true}, {"formula": "Cu4I5", "space_group": "I-4", "share_of_atoms": 0.3, "formation_energy_eV_per_atom": -0.215, "structure_is_from": "OQMD"}, {"formula": "Cu", "share_of_atoms": 0.033}], "energy_above_that_mixture_meV_per_atom": -1}, "notes_on_the_results": {"notes": ["Through its 4 I, Cu shares corners with 4 In. Through its 4 I, In shares corners with 4 Cu.", "No moments survive from a start with parallel spins.", "The band gap is direct, at Γ."], "on_the_method": {"known_error": "On compounds with a large volume per atom in our tests, it missed measured formation enthalpies by 0.06 eV per atom and volumes by 1.7% on average. Its competing phases and elements may have used any of our builds. Put on one zero, their energies agreed within 0.13 meV per atom in nine of ten, but about one magnetic run in fifty ended in another state."}}, "run_times": {"relaxation_and_ground_state": ["Our DFT code, r²SCAN+rVV10 single point, 2 runs (6 atoms): 11 s (32 k-points) and 32 s (36 k-points, spin-polarised) on 4 vCPUs (Intel Xeon).", "Our DFT code, r²SCAN+rVV10 relaxation (6 atoms, 36 k-points, 6 steps): 33 s on 4 vCPUs (Intel Xeon).", "Our DFT code, r²SCAN+rVV10 relaxation (6 atoms, 200 k-points, 5 steps): 21 s on 16 vCPUs (Intel Xeon).", "Our DFT code, r²SCAN+rVV10 single point with band energies, 2 runs (6 atoms, 4×4×4 k-mesh): 13 s (bands at 3 k-points) and 26 s (bands at 62 k-points) on 4 vCPUs (Intel Xeon).", "Our DFT code, r²SCAN+rVV10+SOC single point with band energies (6 atoms, 32 k-points, bands at 8 k-points): 28 s on 4 vCPUs (Intel Xeon).", "Our DFT code, r²SCAN+rVV10+SOC single point with band energies (6 atoms, 32 k-points, with a search for the band edges over many further k-points): 7 s on 16 vCPUs (Intel Xeon).", "Together these used 17 vCPU-minutes."]}}